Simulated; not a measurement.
{"formula": "LaCuOS", "space_group": "P4/nmm", "property": "relaxed structure and ground state", "method": {"name": "r²SCAN", "program": "dft", "in_general": "The crystal is relaxed with density functional theory in a plane-wave PAW code, using r²SCAN, a meta-GGA functional, with spin. DFT starts from a learned potential's guess (PET-MAD or PET-OMat) where that lies near the starting structure, and from the starting structure too where the guess goes far. A few collinear magnetic orders are tried wherever a moment survives, and the relaxation keeps the starting symmetry unless such an order lowers it. All this is at 0 K, for perfectly ordered crystals, without zero-point energy, spin–orbit coupling, a Hubbard U or long-range dispersion forces."}, "values": {"volume_Å3_per_atom": 16.9, "density_g_per_cm3": 6.15, "formation_energy_eV_per_atom": -2.267, "cohesive_energy_eV_per_atom": 5.67, "band_gap_eV": 1.93, "least_direct_gap_eV": 1.93, "magnetic_order": "none"}, "structure": {"origin_choice": 2, "cell": {"a": 3.98, "c": 8.536}, "sites": [["La", "2c", 0.25, 0.25, 0.3515], ["Cu", "2a", 0.75, 0.25, 0], ["O", "2b", 0.75, 0.25, 0.5], ["S", "2c", 0.25, 0.25, 0.8419]], "relaxed_in": "r²SCAN", "starting_structure": "a measured one from the Crystallography Open Database", "before_relaxation": {"space_group": "P4/nmm", "origin_choice": 2, "cell": {"a": 3.996, "c": 8.517}, "sites": [["La", "2c", 0.25, 0.25, 0.3522], ["Cu", "2a", 0.75, 0.25, 0], ["O", "2b", 0.75, 0.25, 0.5], ["S", "2c", 0.25, 0.25, 0.839]]}}, "measured": ["Measured at an unlisted temperature: a = 3.996 Å and c = 8.517 Å (Ueda and Hosono, Thin Solid Films 411, 115, 2002; COD 1532334). The relaxed volume is 0.6% smaller. In the measured cell, the relaxed fractional coordinates put every atom within 0.03 Å of its measured place."], "notes_on_the_results": {"notes": ["Relaxed LaCuOS: space group P4/nmm, 8 atoms in the primitive cell, 16.90 Å³ per atom, 6.15 g/cm³", "Neighbours: La has 4 O at 2.36 Å and 4 S at 3.26 Å. Cu has 4 S at 2.40 Å and 4 Cu at 2.81 Å [CuS₄ tetrahedron]. O has 4 La at 2.36 Å. S has 4 Cu at 2.40 Å and 4 La at 3.26 Å. The shortest La–Cu distance is 3.60 Å and La–La 3.79 Å.", "Formation energy: −2.267 eV per atom, from double hcp La (space group P6_3/mmc), fcc Cu (space group Fm-3m), O₂ molecules and orthorhombic S₈ (space group Fddd).", "Magnetism: no moments survive from a start with parallel spins.", "Band gap (r²SCAN): 1.93 eV, direct, at Γ."]}, "run_times": {"this_calculation": ["r²SCAN single point, 2 runs (8 atoms): 7 s (64 k-points, spin-polarised) and 8 s (294 k-points) on 4 vCPUs (Intel Xeon).", "r²SCAN relaxation (8 atoms, 64 k-points, 5 steps): 8 s on 4 vCPUs (Intel Xeon).", "r²SCAN single point with band energies, 2 runs (8 atoms, 64 k-points): 8 s (bands at 63 k-points) and 8 s (bands at 3 k-points) on 4 vCPUs (Intel Xeon).", "Together these used 2.6 vCPU-minutes."]}}